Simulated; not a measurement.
{"formula": "LaCo2Sn2", "space_group": "C2/m", "property": "magnetic ground state among collinear orders", "method": {"name": "r²SCAN", "program": "dft", "known_error": "On metals of V to Ni other than oxides and halides in our tests, it told rightly whether a magnet has a net moment or is an antiferromagnet in 82 of 96, made strong magnets' net moments 14% too large on average, and gave moments to 13 of 22 that have no magnetic order. Its competing phases and elements may have used any of our builds. Put on one zero, their energies agreed within 0.13 meV per atom in nine of ten, but about one magnetic run in fifty ended in another state."}, "notes": ["The moments are spins alone, and a site's is that within a sphere whose radius is about 0.4 of its atom's shortest bond.", "A label such as Co2 counts that element's sites, in the structure's order.", "The values with spin–orbit coupling rest on a further run, with no atom moved and the spins started along c. All the others leave it out.", "r²SCAN puts the magnetic metals Cr, Fe and Co too low in energy beside many of their compounds, so one that has been made can seem unstable, most of all where that element is among its competing phases.", "Plain r²SCAN's moments in the antiferromagnetic metals that we tested were about right where the measured ones are large, but 1 to 2 μB too high where those are about 2 μB or less. Plain r²SCAN also gives moments, small or large, to many metals that have no magnetic order."], "caution": "Some of these results are doubtful; see the notes after them.", "structure": {"cell": {"a": 6.33, "b": 6.301, "c": 10.582, "beta": 91.7}, "sites": [["La", "4i", 0.2404, 0, 0.2481], ["Co", "4g", 0, 0.22, 0], ["Co", "4i", 0.2586, 0, 0.6298], ["Sn", "4h", 0, 0.2482, 0.5], ["Sn", "4i", 0.2665, 0, 0.8743]], "relaxed_in": "r²SCAN", "starting_structure": "a calculated one from the Alexandria database"}, "values": {"magnetic_order": "antiferromagnetic", "kind_of_order_is_decided_in_this_method": true, "net_moment_μB_per_formula_unit": 0.0, "site_moments_μB": {"Co2": [1.44, -1.44], "Co1": [1.68, -1.68]}, "with_spin_orbit": {"sizes_of_spin_moments_μB": {"Co": {"from": 1.44, "to": 1.69}}}, "without_it_on_the_same_k_points": {"sizes_of_spin_moments_μB": {"Co": {"from": 1.44, "to": 1.69}}}, "list_of_orders": [{"order": "the ground state's order (spins opposed in half of the Co1–Co1 pairs at 2.97 Å, half at 3.35 Å, half of the Co2–Co2 pairs at 4.16 Å and all of the Co1–Co2 pairs at 6.97 Å)", "energy_meV_per_magnetic_atom": -103}, {"order": "spins opposed in half of the Co1–Co1 pairs at 2.97 Å, half at 3.35 Å, half of the Co2–Co2 pairs at 4.16 Å and none of the Co1–Co2 pairs at 6.97 Å", "energy_meV_per_magnetic_atom": -101}, {"order": "spins opposed in all of the Co1–Co1 pairs at 2.97 Å, none at 3.35 Å, all of the Co2–Co2 pairs at 4.16 Å and none of the Co1–Co2 pairs at 6.97 Å", "energy_meV_per_magnetic_atom": -62}, {"order": "parallel spins", "energy_meV_per_magnetic_atom": 0}]}, "ground_state": {"method": "r²SCAN", "program": "dft", "energy_above_hull_meV_per_atom": 136}, "notes_on_the_results": {"notes": ["By their coarse meshes of k-points, the list's energies can be several meV off.", "The crystal's relaxation began in space group P2_1/m with 10 atoms in the primitive cell, and didn't keep that symmetry.", "Another structure of this formula, one built by analogy with a form of LaCo₂Ge₂, in space group I4/mmm, lies 6 meV per atom below the crystal.", "Spins are parallel out to 2.77 Å, and opposed in all of the Co1–Co1 pairs at 3.19 Å and in none at 3.53 Å.", "This is the lowest state found from 36 collinear starts. The list's distances and energies, per Co, are from rougher runs with fewer k-points, on one structure from earlier in the search, far from the final one. With the two compared states relaxed and with the full k-points, this state lies 85 meV per Co below the state that parallel spins led to. Some spins of a parallel start turned over by themselves, so there is no relaxed parallel state to compare with. The list leaves out further states, from −61 up."]}}